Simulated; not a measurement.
{"formula": "Mn15CrO32", "space_group": "C2/m", "property": "refractive index and optical absorption", "method": {"name": "r²SCAN+U by independent particles, moved to HSE06's gap, without excitons, local fields, phonons or spin–orbit coupling", "program": "dft", "known_error": "We have no test on magnets, and in our tests on 54 other crystals with direct gaps over 1.2 eV, it missed the refractive index measured below the gap by 3% on average."}, "notes": ["The onsets share the error of HSE06's gap. In our tests on 44 magnetic insulators of 3d metals, HSE06 missed the measured gap, mostly an edge of absorption, by 0.7 eV on average, and was usually too wide.", "Coordinates of k are in the reciprocal axes of the conventional cell.", "The remaining notes are on the crystal's structure and ground state.", "In our tests on oxides, the gap in r²SCAN with a U missed measured ones by 0.5 eV on average, and was about as often too wide as too narrow.", "r²SCAN+U can choose the wrong magnetic order, or give one to a crystal that really has none."], "caution": "Some of these results are doubtful; see the notes after them.", "values": {"refractive_index_at_long_wavelengths": 2.4, "electronic_permittivity": 5.78, "refractive_index_at_589_nm": 2.55, "refractive_index_at_589_nm_by_polarisation": {"along c": 2.54, "along b": 2.54, "perpendicular to the bc plane": 2.56}, "birefringence_at_long_wavelengths": 0.014, "birefringence_at_589_nm": 0.022, "abbe_number": null, "onset_of_direct_absorption_at_1_per_μm_eV": 2.68, "onset_above_band_gap_eV": 0.32, "onset_of_direct_absorption_at_10_per_μm_eV": 4.03, "direct_absorption_at_589_nm_per_μm": 0, "efficiency_of_an_ideal_solar_cell_0.5_μm_thick_by_direct_absorption_percent": 8.9}, "structure": {"cell": {"a": 11.427, "b": 11.419, "c": 9.89, "beta": 125.24}, "sites": [["Mn", "2a", 0, 0, 0], ["Mn", "4f", 0.25, 0.25, 0.5], ["Mn", "4h", 0, 0.2505, 0.5], ["Mn", "4i", 0.2494, 0, 1], ["Mn", "8j", 0.2498, 0.1249, 0.25], ["Mn", "8j", 0.2493, 0.1253, 0.7494], ["Cr", "2b", 0, 0.5, 0], ["O", "4i", 0.132, 0, 0.2355], ["O", "4i", 0.1463, 0, 0.7643], ["O", "4i", 0.3528, 0, 0.2353], ["O", "4i", 0.3658, 0, 0.7636], ["O", "8j", 0.1317, 0.1399, 0.5139], ["O", "8j", 0.1319, 0.1107, 0.0146], ["O", "8j", 0.132, 0.2506, 0.7353], ["O", "8j", 0.1325, 0.3608, 0.5145], ["O", "8j", 0.134, 0.3898, 0.0158], ["O", "8j", 0.1471, 0.2501, 0.2647]], "relaxed_in": "r²SCAN+U (U = 1.7 eV on Mn and 1 eV on Cr)", "starting_structure": "a calculated one from the Materials Project"}, "ground_state": {"method": "r²SCAN+U", "program": "dft", "energy_above_hull_meV_per_atom": 80, "magnetic_order": "ferromagnetic"}, "notes_on_the_results": {"notes": ["Every transition is moved up by 1.45 eV, which makes the least direct gap 2.36 eV, as in HSE06. That is also its band gap. The calculated cell is nearly 4 copies of a smaller one, whose bands it folds together, so the least direct gap here may be an indirect gap of that smaller cell.", "The transition across r²SCAN+U's least direct gap, at the zone-boundary point k = (0, 1, 0) in this cell's folded zone, is forbidden or nearly so: its Kane energy 2|p|²/m is under 0.01 eV. The first transition at that point whose mean Kane energy is 1 eV or more lies 2.24 eV higher.", "Direct absorption that is under 1 per μm, but can still matter in a thick piece, begins at the least direct gap of 2.36 eV.", "Some polarisation reaches 1 per μm at 2.44 eV, but from 2.48 to 2.66 eV none does, and only at 2.70 eV do they all. The first polarisation lies at 13° from c and the last nearly perpendicular to the bc plane, 68° apart. In between, the strongest absorption falls back to 0.00 per μm, at 2.57 eV.", "Up to 9 eV, the mean ε₂, smoothed by 0.1 eV, has peaks of 0.85 at 2.8 eV, 9.4 at 5.2 eV and 9.1 at 7.4 eV.", "The mean index rises by 0.1474 from 656 to 486 nm, for an Abbe number of 10.5, which doesn't count, since the crystal absorbs at or near those wavelengths.", "Sunlight (AM1.5G) offers 8.1 mA/cm² above the band gap of 2.36 eV, of which a film 500 nm thick on a mirror, with no reflection at its front, absorbs 4.7. With only the radiative loss of a perfect absorber with that gap, a film's efficiency would be 8.9%. That is as uncertain as the absorption near the edge.", "The shift exceeds the gap that it corrects, so the strength of the absorption near the edge is uncertain. Where that absorption is strong, the index is uncertain too, even at long wavelengths. In a magnet one shift for all transitions is crude, and those within an ion's own shell, which colour many such crystals, are missing.", "A weaker band lies below the main absorption, and the onset at 1 per μm may be either's.", "The remaining notes are on the crystal's structure and ground state.", "The gap depends on the magnetic order: on the k-points of the final runs in r²SCAN+U, an order with opposed spins at +2.2 meV per Mn or Cr atom has a gap about 0.3 eV wider than the given order's."]}, "run_times": {"this_property": ["HSE06 single point with band energies (48 atoms, 16 k-points, bands at 2 k-points, spin-polarised): 3.2 min on 32 vCPUs (Intel Xeon).", "r²SCAN+U single point with independent-particle optics (48 atoms, 80 k-points, 442 bands, k·p interpolation between the k-points, spin-polarised): 4.7 min on 16 vCPUs (AMD EPYC).", "r²SCAN+U single point with independent-particle optics (48 atoms, 80 k-points, 1 k-point for the optics, 139 empty bands, spin-polarised): 3.5 min on 16 vCPUs (AMD EPYC).", "Together these used 3.9 vCPU-hours."]}}